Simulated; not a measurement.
{"formula": "NbZnGa2", "space_group": "I-4m2", "property": "plasma frequency and Fermi velocity", "method": {"name": "r²SCAN", "program": "The DFT code and BoltzTraP2 26.3.1", "known_error": "In our tests on 28 metals, its plasma frequencies missed the measured ones by 13% in the median and were mostly too high, most of all in the magnets Fe and FeSn, at 1.7 and 2.6 times the measured."}, "notes": ["BoltzTraP2 interpolated the bands from 330 irreducible k-points. The sums over the Fermi surface are at 300 K, without spin–orbit coupling. The plasma frequency is Drude's, unscreened. All electrons are taken to have one mean free path λ, which isn't calculated. Correlations that make electrons heavier are left out."], "values": {"plasma_frequency_eV": 4.41, "rms_fermi_velocity_1e5_m_per_s": 6.17, "resistivity_times_mean_free_path_1e-16_ohm_m2": 16.1, "lowest_plasma_frequency_eV": 4.32, "highest_plasma_frequency_eV": 4.59, "resistivity_times_mean_free_path_along_best_axis_1e-16_ohm_m2": 15.2, "resistivity_times_mean_free_path_along_worst_axis_1e-16_ohm_m2": 16.5}, "structure": {"cell": {"a": 3.738, "c": 8.938}, "sites": [["Nb", "2a", 0, 0, 0], ["Zn", "2c", 0, 0.5, 0.25], ["Ga", "2b", 0, 0, 0.5], ["Ga", "2d", 0, 0.5, 0.75]], "relaxed_in": "r²SCAN", "starting_structure": "a calculated one from the Alexandria database"}, "ground_state": {"method": "r²SCAN", "program": "dft", "energy_above_hull_meV_per_atom": 57, "magnetic_order": "none"}, "notes_on_the_results": {"notes": ["The plasma frequency is 4.32 eV in the ab plane and 4.59 along c, with a root mean square of 4.41. On their own k-mesh, these sums have 0.31 states per eV and atom at the Fermi level.", "The resistivity times λ is 16.5 × 10⁻¹⁶ Ω m² in the ab plane and 15.2 along c, with a harmonic mean of 16.1."]}, "run_times": {"this_property": ["r²SCAN single point with band energies, 3 runs (4 atoms, 864 k-points): from 11 s (bands at 117 k-points) to 16 s (bands at 320 k-points) on 4 vCPUs (AMD EPYC), summing to 42 s.", "BoltzTraP2, band interpolation and Boltzmann transport, 2 runs (4 atoms, 4 bands): 7 s (117 irreducible k-points) and 8 s (330 irreducible k-points) on 4 vCPUs (AMD EPYC).", "Together these used 3.8 vCPU-minutes."]}}